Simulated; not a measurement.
{"formula": "CaZnO2", "space_group": "Pna2_1", "property": "point defect", "of": {"defect": "Ca on Zn's site"}, "method": {"name": "HSE06 supercell at one k-point, with the atoms held where r²SCAN left them after a search in PBEsol, and corrected for its size", "program": "VASP 6.6.1, with our DFT code for the band gap and the permittivities, and pydefect 0.10.1 for the correction"}, "notes": ["Charges from +2 to −2 were calculated, in a supercell of 64 atoms whose images lie 10.3 Å apart. There, at one mean-value k-point, away from Γ, VASP relaxed 17 defect structures with PBEsol, and then, with r²SCAN, the best at each charge that the defect held. A relaxation stops, often at its first step in the second functional, once it is predicted to gain under 4 meV more in the first or 8 meV in the second, and that gain is counted. One that runs out of steps may have up to 50 meV left. The size correction (after Kumagai and Oba) uses a static permittivity of 7.2 to 11.1 by axis.", "An electron that might trap itself beside it wasn't sought.", "The remaining notes are on the crystal's structure and ground state.", "The gap in r²SCAN is typically 20 to 30% too narrow, by our tests."], "caution": "Some of these results are doubtful; see the notes after them.", "structure": {"cell": {"a": 6.136, "b": 7.158, "c": 5.151}, "sites": [["Ca", "4a", 0.1047, 0.1218, 0], ["Zn", "4a", 0.0729, 0.6293, 0.019], ["O", "4a", 0.047, 0.6073, 0.4016], ["O", "4a", 0.1031, 0.1405, 0.4508]], "relaxed_in": "r²SCAN", "starting_structure": "a calculated one from the Alexandria database"}, "values": {"stable_charges": null, "transition_levels": null}, "ground_state": {"method": "r²SCAN", "program": "our DFT code", "energy_above_hull_meV_per_atom": 91, "magnetic_order": "none"}, "notes_on_the_results": {"notes": ["VASP then ran HSE06 on two of the defect's structures and on the perfect cell, with the atoms held. Those are the states that were stable in r²SCAN or might become so, and the hybrid hasn't tested any other charge. The valence-band top is the perfect cell's highest level, moved by r²SCAN's step from its k-point to the true top, and the gap of 3.8 eV is HSE06's by our DFT code.", "Its levels in HSE06 aren't settled, since the study in r²SCAN, with self-interaction taken out, traps a hole on it, and the hybrid binds it less than that study does, and by under 0.6 eV if at all, on a structure from that study.", "Counting from the valence-band top, the study from r²SCAN's energies, in the same gap, has (+1/0) at 0.45 eV. That study's energy at a charge of +1 isn't plain r²SCAN's, whose self-interaction tends to spread a carrier. The trapped hole's energy is taken from its orbital, as calculated in the same structure without that carrier. Not all of that study's levels are settled.", "These further numbers aren't settled. By HSE06's own states, at +1 and 0, (+1/0) lies 0.06 eV inside the valence band, and the charge is 0 throughout the gap. The energy of so spread a hole depends on the cell. At its one k-point, the perfect crystal's highest filled level lies 0.05 eV below the valence-band top, and the hole gains up to 0.14 eV by exchange with itself.", "The remaining notes are on the crystal's structure and ground state.", "Another structure of this formula, one built by analogy with a form of SrZnO₂, in space group Pnma, lies 57 meV per atom below the crystal."], "on_the_method": {"known_error": "This sort of defect wasn't checked systematically, but donors' levels deeper than 0.1 eV were 0.3 eV from measured ones on average, and anion vacancies' 0.5 eV."}}, "run_times": {"this_property": ["Our DFT code, r²SCAN single point (16 atoms, 48 k-points): 12 s on 4 vCPUs (AMD EPYC).", "Our DFT code, HSE06 single point with band energies (16 atoms, 54 k-points, bands at 1 k-point): 81 s on 16 vCPUs (AMD EPYC).", "Our DFT code, r²SCAN single point with band energies (16 atoms, 96 k-points, bands at 4 k-points): 17 s on 4 vCPUs (AMD EPYC).", "Our DFT code, r²SCAN DFPT Γ-point phonons, permittivity and Born charges with their ground state (16 atoms, 72 k-points, further k-points of its own for the field's response): 51 s on 16 vCPUs (AMD EPYC).", "pydefect, finite-size charge corrections, 20 runs: 2 to 4 s each on 4 vCPUs, summing to 46 s.", "Its runs, timed or not, include those on the perfect crystal, and the semilocal search for the defect's structures."]}}